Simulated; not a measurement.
{"formula": "SrEu2V2O8", "space_group": "R-3m", "property": "Bader charges", "method": {"name": "r²SCAN, with Bader's analysis of the density", "program": "our DFT code", "known_error": "In our tests on over 100 crystals, our DFT code's and VASP's mean charges of an element differed by 0.01 e in the median, and by about 0.3 e at most, in perchlorates, where our DFT code's match a calculation with all the electrons."}, "notes": ["A Bader charge is not an oxidation state: in a salt it's usually smaller, and in an alloy it also counts how the atoms share the space.", "Our own script averages the atoms' charges, and gives any maximum of the density on a bond between two like atoms of a non-metal or metalloid to those atoms.", "The remaining notes are on the crystal's structure and ground state.", "r²SCAN can make the volume of a compound of divalent Eu 5% too small.", "r²SCAN puts europium's filled 4f states too high, so the real gap may be much wider than r²SCAN's.", "r²SCAN can choose the wrong magnetic order, or give one to a crystal that really has none."], "structure": {"cell": {"a": 5.578, "c": 19.855}, "sites": [["Sr", "3a", 0, 0, 0], ["Eu", "6c", 0, 0, 0.2011], ["V", "6c", 0, 0, 0.4064], ["O", "6c", 0, 0, 0.3206], ["O", "18h", 0.166, 0.834, 0.1028]], "relaxed_in": "r²SCAN", "starting_structure": "a calculated one from the Open Quantum Materials Database"}, "values": {"mean_charges_e": {"Sr": 1.68, "Eu": 1.71, "V": 2.2, "O": -1.19}, "mean_basin_volumes_Å3": {"Sr": 16.9, "Eu": 16.9, "V": 7.3, "O": 14.1}}, "ground_state": {"method": "r²SCAN", "program": "our DFT code", "energy_above_hull_meV_per_atom": 12, "magnetic_order": "ferromagnetic"}, "run_times": {"this_property": ["Our DFT code, r²SCAN single point with Bader charges (13 atoms, 242 k-points, spin-polarised): 2.1 min on 4 vCPUs (Intel Xeon)."]}}